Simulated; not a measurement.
{"formula": "Ba3Au3As2", "space_group": "Cmcm", "property": "Bader charges", "method": {"name": "r²SCAN+rVV10, with Bader's analysis of the density", "program": "our DFT code", "known_error": "In our tests on over 100 crystals, our DFT code's and VASP's mean charges of an element differed by 0.01 e in the median, and by about 0.3 e at most, in perchlorates, where our DFT code's match a calculation with all the electrons."}, "notes": ["Sites are numbered by element in the order of the structure's list, and are given only where an element's atoms differ by 0.05 e or more.", "A Bader charge is not an oxidation state: in a salt it's usually smaller, and in an alloy it also counts how the atoms share the space.", "Our own script averages the atoms' charges, and gives any maximum of the density on a bond between two like atoms of a non-metal or metalloid to those atoms.", "Electrons between the atoms, as in an electride, count as an atom's unless the density has a maximum there.", "The values leave out spin–orbit coupling."], "values": {"mean_charges_e": {"Ba": 1.35, "Au": -0.77, "As": -0.88}, "charges_of_unlike_sites_e": {"Au1": -0.95, "Au2": -0.68}, "mean_basin_volumes_Å3": {"Ba": 27.3, "Au": 31.3, "As": 29.6}}, "structure": {"cell": {"a": 4.503, "b": 12.066, "c": 17.311}, "sites": [["Ba", "4c", 0, 0.1026, 0.25], ["Ba", "8f", 0, 0.3673, 0.0891], ["Au", "4c", 0, 0.8259, 0.25], ["Au", "8f", 0, 0.0823, 0.0573], ["As", "8f", 0, 0.3475, 0.6085]], "relaxed_in": "r²SCAN+rVV10", "starting_structure": "a calculated one from the Alexandria database"}, "ground_state": {"method": "r²SCAN+rVV10", "program": "our DFT code", "energy_above_hull_meV_per_atom": 86, "magnetic_order": "none"}, "run_times": {"this_property": ["Our DFT code, r²SCAN+rVV10 single point with Bader charges (16 atoms, 192 k-points): 33 s on 16 vCPUs (Intel Xeon)."]}}